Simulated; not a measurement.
{"formula": "BaAu2SiSeS3", "space_group": "P1", "property": "spin–orbit splittings at the band edges", "method": {"name": "r²SCAN with spin–orbit coupling", "program": "dft", "known_error": "In our tests on 11 semiconductors with no atom heavier than tellurium, r²SCAN's split-off energies were typically 5% under the measured ones (in Carrier and Wei, arXiv:cond-mat/0403409), while its gaps are usually too narrow, and its spin splittings have had only one test against measurement (Sakano et al., arXiv:1205.3005)."}, "notes": ["The bands, and so the gap, were made self-consistent with spin–orbit coupling, with no atom moved.", "Coordinates of k are in the reciprocal axes of the conventional cell."], "caution": "The crystal's structure or ground state is in some doubt; see the notes after the results.", "structure": {"cell": {"a": 6.352, "b": 6.367, "c": 6.447, "alpha": 77.94, "beta": 60.27, "gamma": 61.08}, "sites": [["Ba", "1a", 0, 0, 0], ["Au", "1a", 0.4895, 0.3261, 0.6818], ["Au", "1a", 0.5009, 0.692, 0.3294], ["Si", "1a", 0.9874, 0.5014, 0.5129], ["Se", "1a", 0.3658, 0.4876, 0.1703], ["S", "1a", 0.0194, 0.5103, 0.827], ["S", "1a", 0.6451, 0.8274, 0.5206], ["S", "1a", 0.9611, 0.1812, 0.5011]], "relaxed_in": "r²SCAN+rVV10", "starting_structure": "a calculated one from the Open Quantum Materials Database"}, "values": {"r²SCAN_gap_without_the_coupling_eV": 1.15, "r²SCAN_gap_with_the_coupling_eV": 1.09, "valence_top_at": "near k = (0.04, 0.52, −0.48)", "conduction_bottom_at": "near k = (0, 0.01, 0.01)", "valence_spin_splitting_meV": 17, "valence_spin_splitting_coefficient_α_eV_Å": 0.3, "conduction_spin_splitting_meV": 7, "conduction_spin_splitting_coefficient_α_eV_Å": 0.21}, "ground_state": {"method": "r²SCAN+rVV10", "program": "dft", "energy_above_hull_meV_per_atom": 68, "magnetic_order": "none"}, "notes_on_the_results": {"notes": ["Without the coupling, neither edge is a threefold level that lies clear of the other bands, so no split-off energy is given.", "Spins at the valence edge: the band's two branches lie 17 meV apart. The edge lies 0.043 Å⁻¹ from the zone-boundary point k = (0, 0.5, −0.5), where time reversal makes them meet, and 4.7 meV higher than the band there. Near that point they part by 2αk, with a linear coefficient α of 0.30 eV Å roughly along [1 0 −3], 0.24 roughly along [1 −1 0], and 0.18 at right angles to both. The edge's offset is partly in a direction with less splitting, and parts the levels only as 0.029 Å⁻¹ would at the largest α. The spins point towards the point or away from it, in a radial pattern, one way where k lies roughly along [1 −1 −1] and the other way where it lies across that. Their component along any one axis makes up at most 50% of their squared length, with each direction of k weighted by its splitting squared. Rashba's pattern makes up 2% of the spins' squared length, with the same weights.", "Spins at the conduction edge: the band's two branches lie 6.9 meV apart. The edge lies 0.017 Å⁻¹ from Γ, where time reversal makes them meet, and under 1 meV lower than the band there. Near Γ they part by 2αk, with a linear coefficient α of 0.21 eV Å roughly across [0 1 −1] and next to nothing along it. The spins turn the opposite way to k as k goes round the point, in Dresselhaus's pattern. Their component along any one axis makes up at most 55% of their squared length, with each direction of k weighted by its splitting squared. Rashba's pattern makes up 1% of the spins' squared length, with the same weights.", "The remaining notes are on the crystal's structure and ground state.", "At its size, the gap in r²SCAN+rVV10 is typically 20 to 40% too narrow, by our tests, and can be under half the real one."]}, "run_times": {"this_property": ["r²SCAN single point (8 atoms, 4×4×4 k-mesh): 10 s on 4 vCPUs (AMD EPYC).", "r²SCAN single point (8 atoms, 6×6×6 k-mesh): 17 s on 16 vCPUs (AMD EPYC).", "r²SCAN single point with band energies (8 atoms, 4×4×4 k-mesh, bands at 228 k-points): 14 s on 16 vCPUs (AMD EPYC).", "r²SCAN single point with band energies (8 atoms, 4×4×4 k-mesh, bands at 30 k-points): 16 s on 4 vCPUs (AMD EPYC).", "r²SCAN+SOC single point with band energies (8 atoms, 4×4×4 k-mesh, with a search for the band edges over many further k-points): 43 s on 16 vCPUs (AMD EPYC).", "Together these used 21 vCPU-minutes."]}}